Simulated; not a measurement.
{"formula": "BaSr2Ca2F10", "space_group": "I4/mmm", "property": "lattice thermal conductivity", "of": {"temperature_K": 600}, "method": {"name": "the phonons' Boltzmann equation with three-phonon, four-phonon and isotope scattering, and wave-like tunnelling between branches, on forces from r²SCAN", "program": "The DFT code, phono3py 4.13 and FourPhonon 1.3, with our own scripts for the force constants", "known_error": "In our tests near 300 K, some in PBEsol, crystals that were too anharmonic for this method or had imaginary modes came out at 0.3 to 4 times the measured value."}, "notes": ["Ba and Sr are ordered here on sites with like surroundings, over which a real sample may mix them at random. The conductivity is the ordered model's. Scattering by disorder is left out, so the disordered alloy's may be several times lower, above all where it mixes unlike masses.", "An element's sites are numbered in the order in which the structure lists them.", "Wavevectors q are in the reciprocal axes of the conventional cell.", "The remaining notes are on the crystal's structure and ground state.", "The gap of a halide in r²SCAN is typically 25 to 35% too narrow, by our tests."], "caution": "Some of these results are doubtful; see the notes after them.", "structure": {"cell": {"a": 4.029, "c": 29.048}, "sites": [["Ba", "2a", 0, 0, 0], ["Sr", "4e", 0, 0, 0.3918], ["Ca", "4e", 0, 0, 0.2044], ["F", "4d", 0, 0.5, 0.25], ["F", "8g", 0, 0.5, 0.0576], ["F", "8g", 0, 0.5, 0.1585]], "relaxed_in": "r²SCAN", "starting_structure": "a calculated one, made by putting other elements into a structure from the Materials Project or the Crystallography Open Database and relaxing it with the learned potential PET-OMat"}, "values": {"conductivity_W_per_m_K": null}, "ground_state": {"method": "r²SCAN", "program": "dft", "energy_above_hull_meV_per_atom": 32, "magnetic_order": "none"}, "notes_on_the_results": {"notes": ["The conductivity isn't settled, since at 600 K the calculated widths of its phonons are on average 9.8% of their frequencies, and we trust this perturbation theory only up to 8%. The fitted force constants give no imaginary phonon.", "The solution itself came to 1.94 W/(m K), as a mean over directions. That and the figures below may be far off, and count as no values. In our tests, crystals that were too anharmonic mostly came out at 0.4 to 0.9 times their measured conductivities, but CuI at 4 times. The force constants were fitted to the forces in 70 randomly displaced supercells, with Born charges found by perturbation theory with r²SCAN.", "By direction, the solution came to 2.13 W/(m K) in the plane of a and b, and 1.56 along c.", "The heat capacity is 2.57 MJ/(m³ K). In displacements as large as classical thermal motion's, the cubic forces are 28% of the harmonic ones. The strongest bonds set that figure, which says little of a loosely held atom. Over all the modes, most of which carry little heat, the phonons' widths are on average 9.8% of their frequencies. Four-phonon collisions make 16% of the scattering of those that carry the heat.", "Half of the heat is carried by phonons below 69 cm⁻¹, and nine tenths below 225, in a spectrum that reaches 425. Half is carried by free paths of over 5.3 nm, in modes that hold 1.7% of the heat capacity. Half is carried by phonons that are faster than 2.5 km/s, and half by those that live longer than 2.2 ps. These medians follow whichever modes still carry the heat, so more scattering can raise them.", "By frequency, in steps of 50 cm⁻¹ from zero, the shares of the heat are 36, 33, 14, 5, 6 and 5%, with 1% above 300. By branch, counted from the lowest at each wavevector, the first 6 carry 16, 22, 18, 6, 7 and 3%, and the other 39 together 28%.", "These are the 8 modes with the largest shares of the heat on this mesh of 486 wavevectors, each with its number of equivalent wavevectors, its frequency, speed and lifetime, and their joint share: branch 3 at q = (0, 0, 1/3), ×2, 23 cm⁻¹, 5.9 km/s, 46 ps, 5.5%; branch 2 at q = (1/9, 0, 1/3), ×8, 30 cm⁻¹, 2.7 km/s, 15 ps, 4.5%; branch 2 at q = (1/9, 0, 0), ×4, 28 cm⁻¹, 2.8 km/s, 23 ps, 4.4%; branch 3 at q = (1/9, 0, 1/3), ×8, 49 cm⁻¹, 4.1 km/s, 3.7 ps, 2.6%; branch 3 at q = (1/9, 0, 0), ×4, 46 cm⁻¹, 4.6 km/s, 4.8 ps, 2.5%; branch 1 at q = (1/9, 0, 1/3), ×8, 29 cm⁻¹, 2.8 km/s, 7.2 ps, 2.5%; branch 2 at q = (1/9, 0, 2/3), ×8, 36 cm⁻¹, 2.8 km/s, 9.8 ps, 2.4%; branch 5 at q = (0, 0, 2/3), ×2, 45 cm⁻¹, 5.7 km/s, 10 ps, 1.4%. The modes nearest Γ also stand for the longer waves that the mesh misses, so their shares, and those of the lowest frequencies, depend on the mesh. The four-phonon rates are sampled at random, so the lifetime and share of a mode that is scattered mostly that way can be far off.", "It would be 17% higher without four-phonon scattering, the same with one isotope of each element, and the same by relaxation times, which treat every collision as resisting the flow. Tunnelling between modes gives 29% of it, or 0.57 W/(m K), which is left out of the shares of the heat above. Our own correction for the longest sound waves, which phono3py's mesh samples poorly, gives 5% of the conductivity. In grains of 100 nm, whose walls scatter every phonon, it is 1.76 W/(m K), or 91% as much. That includes 0.57 W/(m K) of tunnelling, which was calculated again with the walls' scattering added to the modes' widths. Of the heat in those grains, tunnelling aside, half is carried below 77 cm⁻¹ and nine tenths below 233, and the lowest three branches carry 50%. With tunnelling, the conductivity within such a grain is 1.96 W/(m K) along a, 1.96 along b and 1.34 along c. Tunnelling isn't calculated again for the mean values without four-phonon scattering and with one isotope of each element, but is held at 0.57 W/(m K).", "By the fitted force constants, the lowest optical mode at Γ is 60 cm⁻¹, moving the atoms mostly perpendicular to c, with 59% of its kinetic energy on Sr and 34% on F (25% on F3); and the lowest mode of the waves that double the cell, at the zone-boundary point q = (0, 0, 1), is 28 cm⁻¹, moving the atoms mostly perpendicular to c, with 40% of its kinetic energy on Ba, 31% on Sr and 27% on F (18% on F2). Under 40 cm⁻¹ the fit can be off by tens of cm⁻¹, and can hide a weak instability. A mode can be low because its atoms are heavy, so these shares needn't show which atom is held most loosely.", "At 600 K its phonons are strongly damped. Heat then also shifts their frequencies, which is left out, and can change the value by a third or more.", "A separate calculation of its harmonic spectrum, by frozen waves, found no imaginary mode at its own wavevectors."]}, "run_times": {"this_property": ["Drawing of randomly displaced supercells: 2 s on 4 vCPUs (AMD EPYC).", "r²SCAN single point, 54 runs: from 6 s (60 atoms, 6 k-points) to 19 s (75 atoms, 2×2×2 k-mesh) on 16 vCPUs (AMD EPYC), summing to 9.0 min.", "r²SCAN single point, 20 runs: from 13 s (45 atoms, 3 k-points) to 26 s (45 atoms, 6 k-points) on 4 vCPUs (AMD EPYC), summing to 6.6 min.", "r²SCAN DFPT permittivity and Born charges with their ground state (15 atoms, 49 k-points, further k-points of its own for the field's response): 11 s on 16 vCPUs (AMD EPYC).", "phono3py and FourPhonon, phonon Boltzmann transport with three-phonon scattering and randomly sampled four-phonon processes, after a fit of force constants to given forces (15 atoms, 486 three-phonon q-points): 5.0 min on 16 vCPUs (AMD EPYC).", "Together these used 4.2 vCPU-hours."]}}